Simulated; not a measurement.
{"formula": "CaV2O6", "space_group": "C2/m", "property": "relaxed structure and ground state", "method": {"name": "B3LYP", "program": "dft", "in_general": "The crystal is relaxed with density functional theory in a plane-wave PAW code, using B3LYP, a hybrid functional that was fitted to molecules, with a fifth of exact exchange, with spin. DFT starts from a learned potential's guess (PET-MAD or PET-OMat) where that lies near the starting structure, and from the starting structure too where the guess goes far. A few collinear magnetic orders are tried wherever a moment survives, and the relaxation keeps the starting symmetry unless such an order lowers it. All this is at 0 K, for perfectly ordered crystals, without zero-point energy, spin–orbit coupling, a Hubbard U or long-range dispersion forces. Here r²SCAN relaxes each crystal first and searches its magnetic orders. B3LYP then relaxes it again on a coarser k-mesh, and its energy is corrected to the usual mesh by the change that r²SCAN shows between the two. In HSE06, where we tested it, that leaves an error of about 2 meV per atom in an insulator, and up to 20 in a metal. Where both functionals give a crystal no moments and a gap of over 0.15 eV, and r²SCAN shows that the coarser mesh displaces its structure, that is corrected in the same way."}, "structure": {"cell": {"a": 10.857, "b": 3.652, "c": 7.185, "beta": 100.27}, "sites": [["Ca", "2a", 0, 0, 0], ["V", "4i", 0.2557, 0, 0.6777], ["O", "4i", 0.1326, 0, 0.7751], ["O", "4i", 0.2366, 0, 0.3971], ["O", "4i", 0.384, 0, 0.8459]], "relaxed_in": "B3LYP", "starting_structure": "a calculated one from the Materials Project", "before_relaxation": {"space_group": "C2/m", "cell": {"a": 10.053, "b": 3.643, "c": 7.138, "beta": 104.05}, "sites": [["Ca", "2a", 0, 0, 0], ["V", "4i", 0.2327, 0, 0.6695], ["O", "4i", 0.0832, 0, 0.723], ["O", "4i", 0.2498, 0, 0.3978], ["O", "4i", 0.3567, 0, 0.8769]]}}, "values": {"volume_Å3_per_atom": 15.57, "density_g_per_cm3": 2.82, "band_gap_eV": 4.74, "least_direct_gap_eV": 4.8, "magnetic_order": "none"}, "notes_on_the_results": {"notes": ["Relaxed CaV₂O₆: space group C2/m, 9 atoms in the primitive cell, 15.57 Å³ per atom, 2.82 g/cm³", "Neighbours: Ca has 6 O (2 at 2.35 and 4 at 2.38 Å) [CaO₆ octahedron, angles 80 to 100°]. V has 5 O (2 at 1.62 to 1.67 and 3 at 1.91 to 1.99 Å, the nearest two 109° apart). O1 has 1 V at 1.62 Å and 1 Ca at 2.35 Å. O2 has 3 V (2 at 1.91 and 1 at 1.99 Å). O3 has 1 V at 1.67 Å and 2 Ca at 2.38 Å. The shortest V–V distance is 3.12 Å, Ca–Ca 3.65 Å and Ca–V 3.68 Å.", "DFT ends in this structure both from the starting structure and from a learned potential's guess.", "Formation energy: −2.899 eV per atom, from fcc Ca (space group Fm-3m), bcc V (space group Im-3m) and O₂ molecules.", "Magnetism: no moments.", "r²SCAN had relaxed the crystal to 14.17 Å³ per atom.", "Band gap (B3LYP): 4.74 eV, indirect, from the zone-boundary point k = (0, 0, 0.5) to a point near k = (0.67, 0.44, −0.11). The least direct gap is 4.80 eV, at a point near k = (0.86, 0.46, −0.06). On this structure r²SCAN's gap is 3.18 eV, and its least direct gap is 3.27 eV. Here k is in the reciprocal axes of the conventional cell."]}, "run_times": {"this_calculation": ["r²SCAN single point, 5 runs (9 atoms): from 6 s (80 k-points, spin-polarised) to 19 s (300 k-points) on 4 vCPUs, summing to 51 s.", "r²SCAN relaxation, 3 runs (9 atoms): from 4 s (100 k-points, 2 steps) to 15 s (80 k-points, 9 steps) on 4 vCPUs, summing to 32 s.", "B3LYP relaxation, 2 runs (9 atoms, 30 k-points): 11 s (2 steps) and 77 s (9 steps) on 16 vCPUs.", "r²SCAN single point with band energies, 3 runs (9 atoms, 80 k-points): from 8 s (bands at 15 k-points) to 25 s (bands at 143 k-points) on 4 vCPUs (Intel Xeon), summing to 47 s.", "B3LYP single point with band energies (9 atoms, 45 k-points, bands at 7 k-points): 12 s on 16 vCPUs (AMD EPYC).", "Together these used 35 vCPU-minutes."]}}